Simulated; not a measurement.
{"formula": "Cs3K2AgSb2", "space_group": "R-3m", "property": "spin–orbit splittings at the band edges", "method": {"name": "r²SCAN with spin–orbit coupling", "program": "dft", "known_error": "In our tests on 11 semiconductors with no atom heavier than tellurium, r²SCAN's split-off energies were typically 5% under the measured ones (in Carrier and Wei, arXiv:cond-mat/0403409), while its gaps are usually too narrow, and its spin splittings have had only one test against measurement (Sakano et al., arXiv:1205.3005)."}, "notes": ["The bands, and so the gap, were made self-consistent with spin–orbit coupling, with no atom moved.", "The crystal has an inversion, which with time reversal keeps every level twofold, so no band's spins are split.", "Coordinates of k are in the reciprocal axes of the conventional cell.", "The remaining notes are on the crystal's structure and ground state.", "The gap in r²SCAN+rVV10 is typically 20 to 30% too narrow, by our tests.", "With spin–orbit coupling a gap in r²SCAN+rVV10 is usually too narrow, so it needn't be nearer the real one than the gap without."], "values": {"r²SCAN_gap_without_the_coupling_eV": 1.66, "r²SCAN_gap_with_the_coupling_eV": 1.51, "valence_top_at": "zone-boundary point k = (0, 0, 1.5)", "conduction_bottom_at": "Γ", "valence_spin_splitting_meV": 0, "valence_spin_splitting_coefficient_α_eV_Å": 0, "conduction_spin_splitting_meV": 0, "conduction_spin_splitting_coefficient_α_eV_Å": 0}, "structure": {"cell": {"a": 6.195, "c": 29.209}, "sites": [["Cs", "3a", 0, 0, 0], ["Cs", "6c", 0, 0, 0.1374], ["K", "6c", 0, 0, 0.2852], ["Ag", "3b", 0, 0, 0.5], ["Sb", "6c", 0, 0, 0.4082]], "relaxed_in": "r²SCAN+rVV10", "starting_structure": "a calculated one from the Open Quantum Materials Database"}, "ground_state": {"method": "r²SCAN+rVV10", "program": "dft", "energy_above_hull_meV_per_atom": 0, "magnetic_order": "none"}, "notes_on_the_results": {"notes": ["Without the coupling, neither edge is a threefold level that lies clear of the other bands, so no split-off energy is given."]}, "run_times": {"this_property": ["r²SCAN single point, 2 runs (8 atoms): 11 s (32 k-points) and 16 s (108 k-points) on 4 vCPUs (Intel Xeon).", "r²SCAN single point with band energies, 2 runs (8 atoms, 32 k-points): 14 s (bands at 6 k-points) and 23 s (bands at 40 k-points) on 4 vCPUs (Intel Xeon).", "r²SCAN+SOC single point with band energies (8 atoms, 32 k-points, with a search for the band edges over many further k-points): 6 s on 16 vCPUs (AMD EPYC).", "Together these used 5.9 vCPU-minutes."]}}